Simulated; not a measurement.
{"formula": "BaAuSn2", "space_group": "C2/c", "property": "relaxed structure and formation energy", "method": {"name": "r²SCAN", "program": "dft", "known_error": "On alloys and other crystals with few anions or none in our tests, it missed measured formation enthalpies by 0.05 eV per atom and volumes by 1.5% on average. Its competing phases and elements may have used any of our builds. Put on one zero, their energies agreed within 0.13 meV per atom in nine of ten, but about one magnetic run in fifty ended in another state."}, "notes": ["A learned potential took the relaxation's first steps, and DFT finished it. No distortion of lower symmetry was looked for, except any that an order of spins or orbitals brings, so the crystal may be unstable against one.", "The values with spin–orbit coupling rest on a further run, with no atom moved. All the others leave it out.", "The hull is built from a list of measured and predicted phases of these elements, in the same method. Most of those were relaxed by a learned potential and then loosely by DFT, which in a few left the potential's cell as it was.", "In our tests the cohesive energies of 22 transition metals missed by 0.4 eV per atom on average, and a compound carries its elements' errors in proportion.", "The states at the Fermi level are averaged over about 0.1 eV.", "The formation energy is relative to bcc Ba, fcc Au and grey Sn.", "r²SCAN puts grey tin, the reference for Sn, about 0.1 eV per atom too far below white tin, the metal (against the real difference in Mehl et al., arXiv:2010.07168). So a metal's formation energy can be about 0.1 eV too high for each Sn atom, as our fit to measured intermetallics also finds, with a wide scatter. That changes its energy above the hull only where elemental Sn is a competing phase."], "values": {"formation_energy_eV_per_atom": -0.627, "energy_above_hull_meV_per_atom": 49, "cohesive_energy_eV_per_atom": 3.62, "band_gap_eV": 0.0, "states_at_fermi_level_per_eV_per_atom": 0.36, "unenhanced_sommerfeld_coefficient_mJ_per_K2_per_mol_of_atoms": 0.84, "density_g_per_cm3": 8.07, "volume_Å3_per_atom": 29.42, "magnetic_order": "none", "formation_energy_with_spin_orbit_eV_per_atom": -0.632, "band_gap_with_spin_orbit_eV": 0.0, "states_at_fermi_level_with_spin_orbit_per_eV_per_atom": 0.36, "dimensions_of_bonding": 3, "is_polar": false, "nearest_neighbours_Å": {"Au–Sn": 2.75, "Ba–Au": 3.45}, "neighbours": {"Ba": "5 Au (2 at 3.45, 1 at 3.91 and 2 at 3.92 Å), 10 Sn at 3.53 to 4.10 Å and 2 Ba at 4.26 Å", "Au": "4 Sn (2 at 2.75 and 2 at 2.81 Å), 5 Ba (2 at 3.45, 1 at 3.91 and 2 at 3.92 Å) and 2 Au at 3.68 Å", "Sn": "2 Au at 2.75 and 2.81 Å, 2 Sn at 2.99 and 3.01 Å and 5 Ba at 3.53 to 4.10 Å [1 more Sn at 3.87 Å]"}, "lowest_mixture_of_other_formulas": [{"formula": "BaAu2Sn2", "space_group": "P4/nmm", "share_of_atoms": 0.625, "formation_energy_eV_per_atom": -0.641}, {"formula": "BaSn2", "space_group": "P-3m1", "share_of_atoms": 0.375, "formation_energy_eV_per_atom": -0.696, "structure_is_from": "the Materials Project"}], "energy_above_that_mixture_meV_per_atom": 35}, "structure": {"cell": {"a": 6.712, "b": 11.867, "c": 6.494, "beta": 114.47}, "sites": [["Ba", "4e", 0, 0.1159, 0.25], ["Au", "4e", 0, 0.7868, 0.25], ["Sn", "8f", 0.0923, 0.3851, 0.0748]], "relaxed_in": "r²SCAN", "before_relaxation": {"source": "a calculated one from the Alexandria database", "space_group": "C2/c", "cell": {"a": 6.772, "b": 11.973, "c": 6.521, "beta": 114.16}, "sites": [["Ba", "4e", 0, 0.1154, 0.25], ["Au", "4e", 0, 0.791, 0.25], ["Sn", "8f", 0.0901, 0.3849, 0.0709]]}}, "notes_on_the_results": {"notes": ["The crystal lies 49 meV per atom above another structure of this formula, one built by analogy with a form of BaCuSn₂, in space group Cmcm. That structure has a formation energy of −0.675 eV per atom and 29.5 Å³ per atom, and is listed with 8 atoms in its primitive cell. On its own mesh of k-points, that structure's gap is zero in r²SCAN.", "No moments survive from a start with parallel spins."]}, "run_times": {"relaxation_and_ground_state": ["The learned potential PET-MAD, first guess at the structure, which DFT may not use (8 atoms): 18 s on 4 vCPUs (AMD EPYC).", "r²SCAN single point, 3 runs (8 atoms): from 9 s (135 k-points, light settings) to 34 s (135 k-points, spin-polarised, light settings) on 4 vCPUs (Intel Xeon), summing to 62 s.", "r²SCAN single point (8 atoms, 420 k-points): 8 s on 16 vCPUs (AMD EPYC).", "r²SCAN relaxation (8 atoms, 192 k-points, 5 steps): 29 s on 16 vCPUs (Intel Xeon).", "r²SCAN single point with band energies (8 atoms, 192 k-points, bands at 282 k-points): 15 s on 16 vCPUs (AMD EPYC).", "r²SCAN single point with density of states (8 atoms, 100 k-points, 800-point k-mesh for the density of states): 8 s on 16 vCPUs (Intel Xeon).", "r²SCAN+SOC single point with density of states (8 atoms, 100 k-points, 800-point k-mesh for the density of states): 59 s on 16 vCPUs (Intel Xeon).", "Together these used 37 vCPU-minutes."]}}